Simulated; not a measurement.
{"formula": "AgC3N2H6S", "space_group": "P-1", "property": "effective masses", "method": {"name": "r²SCAN+rVV10 without spin–orbit coupling or phonons, as the bare bands' conductivity masses, averaged over each edge's carriers at 300 K", "program": "The DFT code and BoltzTraP2 26.3.1", "known_error": "We have no test on bands as narrow as its holes', whose masses depend strongly on the functional, and whose real carriers often hop as small polarons, while in our tests the electrons' masses of 12 semiconductors were 8% off HSE06's."}, "notes": ["A carrier's mass is the harmonic mean over directions.", "The distance to the next band is the least at one k-point, among the states within 0.1 eV of the edge.", "Coordinates of k are in the reciprocal axes of the conventional cell.", "The remaining notes are on the crystal's structure and ground state.", "r²SCAN+rVV10 puts Cu's and Ag's filled d levels too high, so such a compound's gap is typically 0.6 to 1.1 eV too narrow, and can close."], "values": {"electron_mass_mₑ": 1.1, "electron_masses_by_direction_mₑ": {"at 19° from the normal to the bc plane": 0.67, "at 7° from c": 1.2, "at 22° from the normal to the ac plane": 3.7}, "electron_mass_within_layers_mₑ": 0.92, "electron_density_of_states_mass_mₑ": 1.5, "effective_density_of_conduction_states_at_300_K_per_cm3": 4.4e+19, "conduction_bottom_at": "zone-boundary point k = (0, 0.5, 0)", "distance_to_the_next_conduction_band_eV": 0.74, "hole_mass_mₑ": 4.4, "hole_masses_by_direction_mₑ": {"at 17° from a": 2.4, "at 6° from [011]": 5.1, "at 19° from [01−1]": 14}, "hole_mass_within_layers_mₑ": 3.6, "hole_density_of_states_mass_mₑ": 5.6, "effective_density_of_valence_states_at_300_K_per_cm3": 3.4e+20, "valence_top_at": "zone-boundary point k = (0.5, 0, 0)", "distance_to_the_next_valence_band_eV": 0.12}, "structure": {"cell": {"a": 5.909, "b": 6.994, "c": 7.371, "alpha": 73.72, "beta": 70.31, "gamma": 81.85}, "sites": [["Ag", "2i", 0.0287, 0.1491, 0.1051], ["C", "2i", 0.3915, 0.7541, 0.1337], ["C", "2i", 0.4621, 0.0629, 0.4116], ["C", "2i", 0.4997, 0.7169, 0.6337], ["N", "2i", 0.2424, 0.6766, 0.6912], ["N", "2i", 0.3988, 0.2592, 0.9345], ["H", "2i", 0.1904, 0.7002, 0.5679], ["H", "2i", 0.2215, 0.5295, 0.7613], ["H", "2i", 0.2708, 0.0466, 0.4383], ["H", "2i", 0.3956, 0.3421, 0.4953], ["H", "2i", 0.4381, 0.9907, 0.7216], ["H", "2i", 0.4358, 0.3632, 0.242], ["S", "2i", 0.0977, 0.7668, 0.2354]], "relaxed_in": "r²SCAN+rVV10", "starting_structure": "a measured one from the Crystallography Open Database"}, "ground_state": {"method": "r²SCAN+rVV10", "program": "dft", "energy_above_hull_meV_per_atom": 168, "magnetic_order": "none"}, "notes_on_the_results": {"notes": ["The remaining notes are on the crystal's structure and ground state.", "Its volume ends 6% smaller than in the measured structure from which it began. The calculation leaves out thermal and zero-point expansion."]}, "run_times": {"this_property": ["r²SCAN+rVV10 single point with band energies, 5 runs (26 atoms, 36 k-points): from 12 s (bands at 106 k-points) to 20 s (bands at 320 k-points) on 16 vCPUs (AMD EPYC), summing to 77 s.", "BoltzTraP2, band interpolation and Boltzmann transport (26 atoms, 4 bands, 631 irreducible k-points): 13 s on 4 vCPUs (AMD EPYC).", "Together these used 21 vCPU-minutes."]}}